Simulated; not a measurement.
{"material": "amorphous Si₆₂Al₃₈ oxynitride with 27% N", "family": "silicate glasses and oxynitrides", "design": {"base": "Si", "second": "Al", "second_percent": 38, "third": null, "third_percent": 0, "fourth": null, "fourth_percent": 0, "nitrogen": 27}, "nominal_atomic_percent": {"Al": 14.65, "N": 16.59, "O": 44.87, "Si": 23.89}, "method": "One cell of this glass, which learned potentials quenched from the melt and DFT then relaxed. One cell's values scatter about the glass's. Springs kept the hot anions from pairing. So fast a quench leaves more disorder than a real glass has, and the composition may really crystallise or unmix. VASP then calculated the cells in r²SCAN+rVV10 at one k-point, without spin. A cell counts as relaxed if no force is over 0.15 eV/Å. A learned potential proposes how the ions follow a strain or a field, and directions in which it slides are pinned. That can leave one cell's modulus a fifth too high. The moduli are Voigt's averages, an upper bound. Neighbours are counted within 1.32 times the cation's usual distance to its three nearest anions, and their means are over the cations. The mean bond length averages each kind of bond's median. The formation energy is from the elements' crystals and molecules, whose runs had their own cutoff and k-meshes, with no correction. The electrons' responses are plain r²SCAN's. The spectrum is of independent electrons on a finer mesh, with the empty bands raised by HSE06's shift. Tauc's line is fitted where α is 30,000 to 200,000 per cm, and no gap is given where it ends well below the cells' lowest transitions. The index is at 633 nm, from ε∞ in a finite field, with that spectrum's dispersion.", "check_against_measurements": {"summary": "Against measurements on dense films and bulk glasses of oxides and oxynitrides, this method's mean error, and its root-mean-square error in a change, were: density 1% low and 5% (45 cases); Young's modulus 18% low and 21% (29 cases); index 1% high and 3% (34 cases); dielectric constant κ 3% low and 37% (76 cases); Tauc gap 13% low and 23% (31 cases, and 1 with no value). Over amorphous materials of all sorts, they were 1% high and 2% for 50 bond lengths, and 1% high and 13% for 53 coordination numbers. No formation energy or thermal conductivity was compared.", "properties": {"density": {"bar": "met", "least_change_taken_as_resolved": "12%"}, "Young's modulus": {"bar": "missed, with an error in a change of 21% (23% among films), against a bar of 11% and 64% for predicting no change", "least_change_taken_as_resolved": "26%"}, "refractive index": {"bar": "missed, with an error in a change of 4.1% among films, against a bar of 3.5% and 19% for predicting no change", "least_change_taken_as_resolved": "7%"}, "dielectric constant κ": {"bar": "missed, with an error in a change of 37% (45% among films), against a bar of 15% and 90% for predicting no change", "least_change_taken_as_resolved": "45%"}, "Tauc gap": {"bar": "missed, with an error in a change of 23%, against a bar of 9% and 39% for predicting no change", "least_change_taken_as_resolved": "26%"}, "mean bond length": {"bar": "missed, with an error in a change of 2.7% among films, against a bar of 2% and 22% for predicting no change", "least_change_taken_as_resolved": "4%"}, "mean coordination number": {"bar": "missed, with an error in a change of 13% (15% among films), against a bar of 10% and 69% for predicting no change", "least_change_taken_as_resolved": "17%"}}}, "atoms_in_the_cell": {"Al": 15, "N": 17, "O": 45, "Si": 24}, "density_g_per_cm3": 2.729, "youngs_modulus_gpa": 123.546, "mean_coordination": 4.128, "mean_bond_length_angstrom": 1.735, "formation_energy_ev_per_atom": -2.434, "static_dielectric_constant": 6.654, "refractive_index": 1.682, "tauc_gap_ev": 5.324, "bulk_modulus_gpa": 83.489, "shear_modulus_gpa": 49.285, "electronic_dielectric_constant": 2.78, "hse06_gap_between_levels_at_gamma_ev": 4.9, "failures": [], "structure_from_the_learned_potential": {"cubic_cell_side_angstrom": 10.727, "positions_angstrom": {"Al": [[9.787, 7.713, 2.333], [3.849, 10.163, 6.036], [0.836, 2.542, 6.485], [9.136, 9.767, 10.559], [7.081, 1.766, 5.967], [10.468, 7.98, 6.898], [10.203, 0.289, 5.736], [0.749, 10.397, 1.048], [1.994, 0.891, 3.823], [7.288, 3.325, 8.739], [7.789, 6.965, 0.135], [5.514, 5.389, 6.798], [8.331, 5.725, 8.247], [9.387, 2.044, 0.276], [5.254, 8.135, 8.731]], "N": [[8.105, 5.325, 9.976], [3.903, 7.677, 1.429], [3.686, 8.729, 9.488], [8.767, 1.373, 1.947], [2.963, 8.764, 6.806], [8.423, 2.057, 9.407], [9.965, 9.464, 1.64], [10.578, 1.244, 7.607], [3.807, 1.077, 3.189], [0.831, 8.236, 8.564], [10.542, 0.52, 10.405], [4.804, 10.177, 0.994], [8.238, 3.012, 5.108], [2.292, 7.933, 3.994], [8.674, 8.372, 6.462], [8.216, 0.455, 6.668], [6.297, 2.843, 3.107]], "O": [[8.376, 4.121, 7.529], [8.375, 7.838, 3.297], [4.635, 9.108, 3.589], [0.157, 5.939, 10.31], [1.528, 2.353, 9.53], [6.517, 6.834, 1.793], [4.134, 2.214, 9.1], [9.839, 6.559, 7.996], [4.719, 6.494, 8.278], [6.63, 7.083, 4.79], [6.41, 1.611, 0.747], [6.151, 4.46, 5.417], [0.814, 1.476, 5.083], [2.531, 10.299, 4.898], [7.472, 9.901, 0.321], [10.642, 3.954, 6.2], [9.41, 10.631, 4.229], [2.173, 9.58, 0.856], [7.028, 6.4, 7.218], [2.397, 2.823, 7.14], [5.534, 1.493, 5.188], [9.08, 6.382, 1.289], [9.894, 3.677, 0.654], [0.839, 7.174, 5.749], [4.422, 0.435, 7.205], [9.193, 7.985, 10.078], [6.133, 7.585, 10.288], [4.316, 6.235, 3.58], [8.872, 5.77, 5.59], [0.125, 6.642, 3.135], [7.629, 5.145, 3.308], [3.108, 4.523, 9.109], [0.411, 9.492, 6.008], [5.835, 0.257, 9.34], [6.365, 2.161, 7.625], [3.897, 3.541, 4.16], [3.921, 5.45, 6.103], [6.376, 9.025, 7.694], [6.421, 0.214, 2.92], [4.832, 5.435, 0.111], [5.778, 4.379, 8.504], [2.006, 5.193, 4.297], [1.985, 10.621, 8.699], [0.708, 0.624, 2.571], [8.771, 10.085, 8.702]], "Si": [[0.824, 0.947, 9.05], [6.167, 0.096, 0.174], [9.09, 4.172, 6.006], [10.543, 7.202, 9.36], [9.711, 0.169, 2.709], [1.855, 8.778, 5.471], [2.768, 2.993, 8.685], [5.151, 1.267, 8.306], [1.234, 6.597, 4.243], [7.263, 6.714, 3.302], [7.841, 7.027, 5.893], [4.852, 10.507, 2.686], [7.092, 1.578, 2.244], [2.358, 9.023, 8.416], [3.612, 5.078, 4.589], [9.559, 5.156, 0.232], [5.21, 6.849, 0.794], [7.856, 9.569, 7.331], [3.613, 9.094, 0.413], [4.556, 5.196, 9.258], [3.759, 7.738, 3.171], [7.08, 3.908, 4.203], [4.851, 2.251, 3.906], [8.959, 0.999, 8.205]]}}, "structure_relaxed_by_dft": {"cubic_cell_side_angstrom": 10.741, "positions_angstrom": {"Al": [[9.79, 7.731, 2.337], [3.838, 10.183, 6.045], [0.843, 2.552, 6.492], [9.157, 9.78, 10.568], [7.089, 1.765, 5.969], [10.486, 7.984, 6.918], [10.236, 0.289, 5.756], [0.755, 10.416, 1.056], [2.003, 0.893, 3.828], [7.297, 3.329, 8.749], [7.793, 6.986, 0.127], [5.517, 5.396, 6.808], [8.342, 5.731, 8.253], [9.394, 2.044, 0.275], [5.264, 8.149, 8.742]], "N": [[8.118, 5.335, 9.988], [3.898, 7.688, 1.424], [3.697, 8.75, 9.499], [8.779, 1.373, 1.954], [2.964, 8.784, 6.814], [8.432, 2.059, 9.415], [9.985, 9.482, 1.648], [10.598, 1.245, 7.615], [3.813, 1.079, 3.193], [0.842, 8.234, 8.576], [10.555, 0.515, 10.418], [4.823, 10.188, 0.998], [8.236, 3.021, 5.114], [2.293, 7.934, 4.001], [8.692, 8.381, 6.468], [8.231, 0.456, 6.676], [6.3, 2.851, 3.112]], "O": [[8.383, 4.129, 7.535], [8.366, 7.864, 3.282], [4.633, 9.118, 3.582], [0.153, 5.937, 10.325], [1.546, 2.344, 9.547], [6.518, 6.841, 1.793], [4.151, 2.208, 9.11], [9.848, 6.57, 8.012], [4.732, 6.505, 8.297], [6.635, 7.107, 4.797], [6.425, 1.605, 0.755], [6.149, 4.479, 5.425], [0.833, 1.477, 5.097], [2.532, 10.3, 4.888], [7.493, 9.907, 0.318], [10.649, 3.953, 6.208], [9.449, 10.654, 4.245], [2.19, 9.616, 0.866], [7.035, 6.401, 7.226], [2.404, 2.823, 7.155], [5.541, 1.498, 5.192], [9.087, 6.4, 1.288], [9.89, 3.682, 0.667], [0.838, 7.188, 5.757], [4.443, 0.422, 7.215], [9.215, 8.0, 10.094], [6.137, 7.599, 10.305], [4.316, 6.241, 3.579], [8.881, 5.781, 5.603], [0.11, 6.664, 3.15], [7.625, 5.16, 3.315], [3.118, 4.522, 9.125], [0.415, 9.504, 6.034], [5.854, 0.254, 9.353], [6.38, 2.162, 7.627], [3.898, 3.547, 4.18], [3.925, 5.475, 6.111], [6.398, 9.024, 7.706], [6.431, 0.219, 2.935], [4.853, 5.439, 0.109], [5.789, 4.382, 8.507], [2.003, 5.2, 4.305], [1.98, 10.626, 8.699], [0.713, 0.637, 2.574], [8.795, 10.098, 8.711]], "Si": [[0.826, 0.944, 9.063], [6.183, 0.09, 0.175], [9.094, 4.176, 6.011], [10.564, 7.208, 9.375], [9.725, 0.171, 2.718], [1.855, 8.78, 5.481], [2.784, 2.989, 8.701], [5.171, 1.261, 8.313], [1.228, 6.604, 4.251], [7.259, 6.73, 3.303], [7.846, 7.039, 5.903], [4.863, 10.521, 2.692], [7.103, 1.585, 2.255], [2.368, 9.029, 8.425], [3.613, 5.089, 4.597], [9.562, 5.165, 0.235], [5.208, 6.858, 0.797], [7.876, 9.581, 7.334], [3.624, 9.113, 0.41], [4.568, 5.2, 9.27], [3.758, 7.748, 3.166], [7.076, 3.919, 4.212], [4.851, 2.258, 3.911], [8.974, 1.003, 8.214]]}}, "run_times": ["melt and quench on the learned potential PET-MAD-S 1.6 (with VASP's single points, to correct its pressure), 6 runs (99 to 101 atoms): 5,071 to 5,469 s each on 4 vCPUs (AMD EPYC, Intel Xeon).", "r²SCAN+rVV10 relaxation in VASP, 6 runs (99 to 101 atoms): 290 to 566 s each on 16 vCPUs (AMD EPYC).", "r²SCAN response to a field in VASP, 4 runs (99 to 101 atoms): 970 to 1,544 s each on 16 vCPUs (AMD EPYC, Intel Xeon).", "r²SCAN+rVV10 force constants in VASP, 4 runs (99 to 101 atoms): 464 to 841 s each on 16 vCPUs (AMD EPYC).", "r²SCAN+rVV10 elastic constants in VASP, 6 runs (99 to 101 atoms): 558 to 1,442 s each on 16 vCPUs (AMD EPYC, Intel Xeon).", "HSE06 levels in VASP, 4 runs (99 to 101 atoms): 68 to 150 s each on 16 vCPUs (AMD EPYC, Intel Xeon).", "r²SCAN optical spectrum in VASP, 4 runs (99 to 101 atoms): 227 to 716 s each on 16 vCPUs (AMD EPYC, Intel Xeon)."]}